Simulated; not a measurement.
{"formula": "K3Cd2SbO6", "space_group": "C2/m", "property": "Mössbauer parameters", "of": {"nucleus": "121Sb"}, "method": {"name": "r²SCAN", "program": "dft", "known_error": "In our tests its isomer shifts missed 16 measured ones by 0.5 mm/s on average, and its quadrupole couplings missed 83 measured ones of various elements, three of them Sb's, by 10% in the median."}, "notes": ["The parameters are for atoms at rest. Velocities are for the γ ray of 37.13 keV. The coupling is eQVzz, for the ground level's tabulated quadrupole moment Q of −543 mb (Stone, IAEA, INDC(NDS)-0833, 2021).", "The isomer shift is against InSb, from the density at the nucleus by a straight line that is fitted to the measured shifts of 16 sites. In our tests that line put InSb itself at +0.47 mm/s, and not at zero. How well it ranks similar crystals hasn't been tested.", "Spin–orbit coupling is left out, which can move the gradients at and beside Sb. In our tests it moved some heavy elements' by next to nothing, and Bi's in Bi₂Se₃ by over half.", "The remaining notes are on the crystal's structure and ground state.", "The gap of an oxide of Zn, Cd, In or tetravalent Sn in r²SCAN is often half the real one."], "values": {"sites": {"Sb": {"isomer_shift_mm_per_s": 7.27, "quadrupole_coupling_mm_per_s": -0.9, "Vzz_1e21_V_per_m2": 2.06, "asymmetry": 0.1, "Vzz_axis": "at 55° to its shortest bond (to O)"}}}, "structure": {"cell": {"a": 5.797, "b": 10.029, "c": 6.353, "beta": 107.64}, "sites": [["K", "2a", 0, 0, 0], ["K", "4g", 0, 0.324, 0], ["Cd", "4h", 0, 0.1659, 0.5], ["Sb", "2d", 0, 0.5, 0.5], ["O", "4i", 0.2735, 0, 0.6895], ["O", "8j", 0.2084, 0.3542, 0.6859]], "relaxed_in": "r²SCAN", "starting_structure": "a calculated one from the Alexandria database"}, "ground_state": {"method": "r²SCAN", "program": "dft", "energy_above_hull_meV_per_atom": 0, "magnetic_order": "none"}, "notes_on_the_results": {"notes": ["By Löwdin's projections, Sb's valence shell holds 1.05 s and 1.88 p electrons, of which the p orbital along the axis of Vzz holds 0.63 electrons, and the two across it 0.63 each on average. These counts move charge from anions to cations, so they compare only between sites with like neighbours, and to about 0.03 electron. In our tests an imbalance of under 0.2 electron followed the gradient poorly. In a few test crystals an s electron was worth about −19 mm/s of shift, and a p electron +1."]}, "run_times": {"this_property": ["r²SCAN single point with electric field gradients (12 atoms, 240 k-points): 26 s on 4 vCPUs (Intel Xeon).", "r²SCAN single point (12 atoms, 240 k-points): 37 s on 4 vCPUs (Intel Xeon).", "Together these used 4.2 vCPU-minutes."]}}